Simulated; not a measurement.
{"formula": "Ir3PtB3", "space_group": "R-3", "property": "optical response and colour of a metal", "method": {"name": "r²SCAN", "program": "dft", "known_error": "In our tests on 21 metals, its reflectance near 633 nm missed the measured one by 4 percentage points in the median, but by 19 to 28 in copper, TiN and AuAl₂, and in an earlier test by 38 in VN."}, "notes": ["The spectrum is that of independent particles, without local fields or spin–orbit coupling. The free electrons' damping isn't calculated, but taken as 0.1 eV. The transitions between bands are smeared by 0.1 eV, and their lifetimes, which would smooth peaks and dips, are left out.", "A reflectance is a flat surface's at normal incidence, and the colour is that of its mirror reflection in daylight. They and ε are means over polarisations. The film is free-standing and has that mean ε, and the sunlight is AM1.5G. The sphere is far smaller than the wavelength, and a value for a range is a mean over photon energy.", "The lowest plasmon is taken as the first energy at which ε₁ rises through zero with an ε₂ under 2, or under 5 if that zero is sharp."], "values": {"unscreened_plasma_energy_of_free_electrons_eV": 3.47, "least_unscreened_plasma_energy_over_polarisations_eV": 2.33, "polarisation_of_plasmon_and_onset": "across c", "lowest_plasmon_eV": null, "interband_onset_eV": null, "reflectance_percent": {"450 nm": 47, "550 nm": 54, "633 nm": 57, "650 nm": 58}, "permittivity_at_633_nm": {"ε1": -3.3, "ε2": 20}, "interband_ε2": {"0.5 eV": 79, "0.75 eV": 60, "1 eV": 51, "1.25 eV": 41, "1.5 eV": 29, "2 eV": 20, "3 eV": 12, "5 eV": 10}, "plasmonic_quality_−ε1/ε2_at_633_nm": 0.16, "colour_CIELAB": {"L*": 78, "a*": 1, "b*": 7, "C*": 7}, "sunlight_absorbed_by_an_opaque_piece_percent": 40, "daylight_through_a_10_nm_film_percent": 25, "width_of_hyperbolic_range_eV": 0.0, "absorption_of_a_small_sphere_in_water_um2_per_um3": {"400 to 700 nm": 17, "700 to 1350 nm": 4.3}, "mean_interband_ε2_from_800_to_2500_nm": 50}, "structure": {"cell": {"a": 6.083, "c": 16.222}, "sites": [["Ir", "18f", 0.0128, 0.3111, 0.1106], ["Pt", "6c", 0, 0, 0.3313], ["B", "18f", 0.0151, 0.3695, 0.9152]], "relaxed_in": "r²SCAN", "starting_structure": "a calculated one from the Alexandria database"}, "ground_state": {"method": "r²SCAN", "program": "dft", "energy_above_hull_meV_per_atom": 93, "magnetic_order": "none"}, "notes_on_the_results": {"notes": ["The free electrons' plasma energy is 3.47 eV (3.9 across c and 2.3 along c). The plasmon is given for light polarised across c, where the crystal conducts best. That polarisation's ε₁ first rises through zero at 2.38 eV, but with an ε₂ of 16 that is too damped to count as a plasmon. That polarisation has no plasmon up to 24 eV.", "For light polarised across c, the ε₂ of the transitions between bands is already over 1 at 0.3 eV, the lowest energy that is looked at, so no onset is given.", "The absorption of a small sphere of it in water has no strong, clear peak between 0.5 and 5 eV, but rises to 39 μm² per μm³ by 5 eV. The sphere's plasmon needs ε₁ near −3.5 and a small ε₂.", "From 6.00 eV to 7.21 eV, ε₁ is negative for one polarisation and positive for another, and that is the widest of several such stretches. But to count as hyperbolic it has to be larger in size than ε₂ in both, and no such range is 0.05 eV wide. Within that stretch it comes nearest at 6.82 eV, where ε is −1.4 + 8.8i across c and 1.6 + 9.9i along c."]}, "run_times": {"this_property": ["r²SCAN single point with independent-particle optics (14 atoms, 7×7×7 k-mesh, 175 bands, k·p interpolation between the k-points): 2.4 min on 4 vCPUs (Intel Xeon)."]}}